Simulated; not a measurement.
{"formula": "WAl2", "space_group": "P6_422", "property": "surface energy and work function", "of": {"face": "(1 0 -1 0)", "terminations": ["W, with 2 Al at 0.70 Å beneath it as cut", "2 Al, with Al at 0.70 Å beneath it as cut"]}, "method": {"name": "r²SCAN on a slab", "program": "dft", "known_error": "In our r²SCAN tests, work functions were 0.2 eV too low on average and up to 0.7 (37 faces of 16 crystals), and five elements' mean surface energies within 21% of measurement; compounds' are untested."}, "notes": ["The surface stress is rough: in our test on one face of a metal, it went from 0.8 to 1.9 N/m with the mesh and the thickness.", "The cut breaks 27.6 W–Al (2.65 to 2.80 Å), 21.4 Al–Al (2.66 to 2.82 Å) and 6.1 W–W (3.30 Å) bonds per nm², for the two new faces together.", "The slab's two sides differ, so its energy and stress are their means, and any pair of numbers is in the order of the terminations.", "The slab is bare and stoichiometric. A learned potential (PET-OMat) chose its cut and starting positions, from which r²SCAN relaxed it, with its middle held. A reconstruction may have been missed, and no other thickness was tried.", "The values leave out spin–orbit coupling.", "The remaining notes are on the crystal's structure and ground state.", "A real form can lie above another if it is made at high pressure or temperature. DFT can also misrank two forms, as r²SCAN puts rutile above anatase, and hcp Co above bcc."], "caution": "Some of these results are doubtful; see the notes after them.", "structure": {"cell": {"a": 4.834, "c": 6.757}, "sites": [["W", "3c", 0.5, 0, 0], ["Al", "6i", 0.1685, 0.337, 0]], "relaxed_in": "r²SCAN", "starting_structure": "a calculated one from the Materials Project", "slab": {"atoms": 27, "thickness_A": 12.6, "surface_cell": {"a": 4.83, "b": 6.76, "gamma": 90.0}}}, "values": {"mean_surface_energy_J_per_m2": null, "work_function_eV": [3.88, 4.03], "mean_tensile_surface_stress_averaged_over_directions_N_per_m": 2.3, "outer_atoms_move_out_from_slab_middle_A": [{"W": -0.44}, {"Al": -0.24}]}, "ground_state": {"method": "r²SCAN", "program": "dft", "energy_above_hull_meV_per_atom": 162, "magnetic_order": "none"}, "notes_on_the_results": {"notes": ["Relaxed in a learned potential, the crystal would itself distort in this face's cell. That may have lowered the surface energy by up to 0.18 J/m², so it isn't given as a value. The slab's free planes may have distorted too, so its other values are less sure.", "The remaining notes are on the crystal's structure and ground state.", "Another structure of this formula, one from Alexandria in space group Cmcm, lies 109 meV per atom below the crystal."]}, "run_times": {"this_property": ["The learned potential PET-OMat, first guess at the structure, which DFT may not use (9 atoms): 8 s on 4 vCPUs (AMD EPYC).", "The learned potential PET-OMat, screening and relaxations of candidate slabs, 3 runs (at most 112 atoms): from 58 s (1 face) to 4.7 min (14 faces) on 16 vCPUs (AMD EPYC), summing to 7.2 min.", "r²SCAN relaxation in a fixed cell, 3 runs (cell with vacuum): from 29 s (18 atoms, 64 k-points, 4 steps) to 3.8 min (45 atoms, 25 k-points, 7 steps) on 16 vCPUs (AMD EPYC), summing to 6.2 min.", "r²SCAN single point, 4 runs: from 14 s (18 atoms, 144 k-points, cell with vacuum) to 95 s (45 atoms, 49 k-points, cell with vacuum) on 16 vCPUs, summing to 3.4 min.", "r²SCAN single point, 2 runs (9 atoms): 14 s (1,440 k-points) and 52 s (1,536 k-points) on 4 vCPUs (AMD EPYC).", "Together these used 4.5 vCPU-hours.", "These runs were for 3 cuts of its faces together."]}}